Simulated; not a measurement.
{"subject": "Segregation of C to the coincidence interface of Ru(0001) with N-terminated TiN(111)", "series": ["Guests at the coincidence interface of Ru(0001) with N-terminated TiN(111), in which the guest changes", "C at the interfaces of Ru (hcp), in which the other material or the faces that meet changes"], "method": "Plane-wave PAW r²SCAN, at a cutoff of 510 eV, with no spin–orbit coupling, zero-point energy or entropy. The periodic cell has 187 sites and one guest for every 1.01 nm² of the interface, 10.8 Å from its images. Its size is fixed, and its second interface, whose atoms are held, is 12.3 Å away across the Ru. The learned potential PET-MAD proposed forms at the interface from 72 starts. r²SCAN relaxed 8 of those forms, mostly the likeliest to be lowest. The perfect crystal, in a cell of 96 sites, was searched likewise. The starts had the guest both on sites and in holes, and an atom that it replaces goes to the perfect crystal. A guest beside a vacancy wasn't tried, and a large one may lie lower there. Nor was it tried on the sites of the TiN or inside that, where it may lie lower. Relaxations ran to 0.015 eV/Å, looser than the program's default, on 4 k-points with a Gaussian smearing of 0.25 eV. Each energy is a single point on 27 k-points, at a smearing of 0.15 eV, with a search for lower electronic states, extrapolated to no smearing. In those the program solves a few k-points and interpolates to the rest, which isn't its default, and the search's trials take a coarser mesh. The other cells' meshes are about as dense. The other methods are such single points on r²SCAN's lowest structures, scaled to their own volume of Ru: PBEsol (480 eV, lengths × 0.9954) and RPBE (480 eV, lengths × 1.0116). Neighbours are an element's atoms up to 1.25 times as far as its nearest. A segregation energy is a form's energy less that of the guest's lowest form in the perfect crystal, so a negative one means that the interface binds it. Whether the guest would dissolve or precipitate isn't tested.", "known_errors": "In our tests on 6 cases at interfaces, twice the area moved the lowest segregation energy by 0.04 eV on average (8% of the mean size, and at most 0.11 eV), and the change in the work of separation by 0.07 eV on average (8% of the mean size, and at most 0.18 eV). Harder searches on other potentials found a form over 0.05 eV lower, in the bulk or at the interface, in none of 20 random cases, and on the faces in 4 of 20. None of those tests had a compound wire or SiO2. ", "lab_check": "Too few measurements could be compared to pass or fail our segregation energies at interfaces. Against the only one, a loosely measured enthalpy at Al's interface with Al₂O₃, r²SCAN bound the guest too weakly, by 57% of the measured size.", "clean_interface": {"method": "r²SCAN", "surface_cells_of_wire_and_partner": [16, 13], "angle_between_their_shortest_lattice_vectors_deg": 13.9, "wire_strain_percent": 0, "partner_principal_strains_percent": [0.3, 0.3], "wire_thickness_A": 12.3, "partner_thickness_A": 8.9, "wire_atoms_in_a_full_layer": 16, "wire_atoms_added_at_the_interface": 0, "wires_outer_layers": [{"atoms": 16, "spacing_from_the_partners_first_layer_A": 1.81}], "pairs_across_the_interface": {"Ru-N": {"shortest_A": 2.0, "within_2.6_A": {"pairs_per_nm2": 23.7, "mean_A": 2.21}}, "Ru-Ti": {"shortest_A": 2.84, "within_3.67_A": {"pairs_per_nm2": 36.5, "mean_A": 3.27}}}, "work_of_separation_J_m2": 2.63, "work_of_parting_one_layer_within_the_wire_J_m2": 5.77, "found_by": "learned potentials' searches over translations and the number of the wire's atoms, with the lowest forms relaxed in r²SCAN. The orientation and termination were chosen, and the interface was kept sharp."}, "in_the_perfect_crystal": [{"form": "interstitial", "r²SCAN": {"nearest_site_of_the_clean_cell_A": 1.89, "guest_to_neighbours_A": {"Ru": [2.0, 2.0, 2.0, 2.0, 2.0, 2.0]}, "guest_Voronoi_volume_A3": 8.0, "largest_move_of_the_host_A": 0.11, "guest_Bader_charge_e": -0.9}}, {"form": "off its site, with one Ru site left empty 1.6 Å away", "r²SCAN": {"site_without_the_guest": {"neighbours": "12 Ru at a mean 2.67 Å", "Voronoi_volume_A3": 13.5}, "guest_off_that_site_A": 1.59, "guest_to_neighbours_A": {"Ru": [1.97, 1.97, 1.97, 1.98, 2.2]}, "guest_Voronoi_volume_A3": 11.5, "largest_move_of_the_host_A": 0.08, "guest_Bader_charge_e": -0.77, "above_the_lowest_eV": 1.9}}], "at_the_interface": [{"form": "interstitial, 1.7 Å from the plane", "such_places_per_nm2": 2.96, "r²SCAN": {"nearest_site_of_the_clean_cell_A": 1.68, "guest_to_neighbours_A": {"Ru": [1.95, 1.96, 1.99, 2.02, 2.07, 2.12]}, "guest_Voronoi_volume_A3": 8.3, "largest_move_of_the_host_A": 0.29, "guest_Bader_charge_e": -0.85, "segregation_energy_eV": -0.33}}, {"form": "off its site, 1.7 Å from the plane, with one Ru site left empty 1.7 Å away", "such_places_per_nm2": 2.96, "r²SCAN": {"site_without_the_guest": {"neighbours": "2 N at a mean 2.23 Å, 9 Ru at a mean 2.70 Å and 3 Ti at a mean 3.26 Å", "Voronoi_volume_A3": 12.6}, "guest_off_that_site_A": 1.72, "guest_to_neighbours_A": {"Ru": [1.95, 1.96, 2.0, 2.0, 2.09]}, "guest_Voronoi_volume_A3": 10.9, "largest_move_of_the_host_A": 0.23, "guest_Bader_charge_e": -0.75, "segregation_energy_eV": -0.25}}, {"form": "interstitial, 1.7 Å from the plane", "such_places_per_nm2": 2.96, "r²SCAN": {"nearest_site_of_the_clean_cell_A": 1.73, "guest_to_neighbours_A": {"Ru": [1.96, 1.97, 1.98, 2.02, 2.05, 2.11]}, "guest_Voronoi_volume_A3": 8.1, "largest_move_of_the_host_A": 0.3, "guest_Bader_charge_e": -0.87, "segregation_energy_eV": -0.22}}, {"form": "interstitial, 1.8 Å from the plane", "such_places_per_nm2": 2.96, "r²SCAN": {"nearest_site_of_the_clean_cell_A": 1.75, "guest_to_neighbours_A": {"Ru": [1.95, 1.97, 1.98, 2.04, 2.05, 2.07]}, "guest_Voronoi_volume_A3": 8.1, "largest_move_of_the_host_A": 0.27, "guest_Bader_charge_e": -0.88, "segregation_energy_eV": -0.14}}, {"form": "interstitial, 1.8 Å from the plane", "such_places_per_nm2": 2.96, "r²SCAN": {"nearest_site_of_the_clean_cell_A": 1.71, "guest_to_neighbours_A": {"Ru": [1.94, 1.95, 1.98, 2.0, 2.07, 2.1]}, "guest_Voronoi_volume_A3": 8.1, "largest_move_of_the_host_A": 0.3, "guest_Bader_charge_e": -0.86, "segregation_energy_eV": -0.12}}, {"form": "interstitial, 1.9 Å from the plane", "such_places_per_nm2": 0.99, "r²SCAN": {"nearest_site_of_the_clean_cell_A": 1.8, "guest_to_neighbours_A": {"Ru": [1.94, 1.94, 1.94, 2.03, 2.03, 2.04]}, "guest_Voronoi_volume_A3": 7.8, "largest_move_of_the_host_A": 0.14, "guest_Bader_charge_e": -0.87, "segregation_energy_eV": -0.01}}, {"form": "in place of Ru, 1.8 Å from the plane (the tightest site)", "such_places_per_nm2": 0.99, "r²SCAN": {"site_without_the_guest": {"neighbours": "3 N at a mean 2.43 Å, 9 Ru at a mean 2.67 Å and 1 Ti at a mean 2.84 Å", "Voronoi_volume_A3": 12.4}, "guest_off_that_site_A": 0.96, "guest_to_neighbours_A": {"Ru": [1.93, 1.99, 2.13, 2.14]}, "guest_Voronoi_volume_A3": 11.8, "largest_move_of_the_host_A": 0.31, "guest_Bader_charge_e": -0.67, "segregation_energy_eV": 0.56}}, {"form": "in place of Ru, 2.0 Å from the plane (the roomiest site)", "such_places_per_nm2": 0.99, "r²SCAN": {"site_without_the_guest": {"neighbours": "12 Ru at a mean 2.68 Å and 1 N at a mean 3.62 Å", "Voronoi_volume_A3": 13.6}, "guest_off_that_site_A": 1.23, "guest_to_neighbours_A": {"Ru": [1.99, 2.02, 2.13, 2.16, 2.22]}, "guest_Voronoi_volume_A3": 11.6, "largest_move_of_the_host_A": 0.63, "guest_Bader_charge_e": -0.73, "segregation_energy_eV": 1.84}}], "lowest_form": {"segregation_energy_eV": {"r²SCAN": -0.33, "PBEsol": -0.4, "RPBE": -0.28}, "agreement": "The methods agree on the sign. In r²SCAN, PBEsol and RPBE the interface binds the guest. They span 0.12 eV, or 30% of the largest."}, "cohesion": {"method": "The cell is parted between its two materials by 13 Å of vacuum, with a dipole correction, and relaxed. The change in the work of separation is the guest's energy on the faces less that in its lowest form at the interface (Rice and Wang's measure), so a positive one strengthens it and a negative one embrittles it. This is ideal brittle parting, with no plasticity, and it matters only as far as the guest gathers there. r²SCAN relaxed 5 of the potential's forms on the faces. The two materials stay joined at the cell's second interface.", "lab_check": "This sort missed its lab check, of the sign of a guest's effect on adhesion. With the guest in the lowest form that counted on either face, r²SCAN (in some cases r²SCAN+rVV10) had the right sign in 12 of 13 cases where it lowers a measured adhesion, and in 6 of 11 where it raises one (3 of 11 before we found values on oxides' faces unsound, and stopped counting them). With the guest kept on the wire's face those were 9 of 13 and 9 of 11. Most of the measurements are loose, and a bare face can be far more reactive than a real one.", "with_the_guest_on_the_face_of_the_wire": {"form": "added, 1.0 Å beyond the outermost plane of the face of Ru", "r²SCAN": {"guest_to_neighbours_A": {"Ru": [1.92, 1.92, 1.92]}, "largest_move_of_the_host_A": 0.12, "guest_Bader_charge_e": -0.68, "change_in_work_function_eV": 0.12, "segregation_energy_eV": -1.73}, "change_in_work_of_separation_eV_per_guest": {"r²SCAN": -1.4, "PBEsol": -1.17, "RPBE": -1.26}, "at_this_coverage": {"r²SCAN": {"J_m2": -0.22, "percent_of_the_clean_work": -8.4}}, "agreement": "The methods agree on the sign. In r²SCAN, PBEsol and RPBE it lowers the work of separation of the interface. They span 0.23 eV, or 16% of the largest."}, "with_the_guest_on_the_face_of_the_other_material": {"form": "added, 0.3 Å beyond the outermost plane of the face of TiN", "r²SCAN": {"guest_to_neighbours_A": {"N": [1.39, 1.39, 1.39]}, "largest_move_of_the_host_A": 0.38, "guest_Bader_charge_e": 1.25, "change_in_work_function_eV": -0.53, "segregation_energy_eV": -0.84}, "change_in_work_of_separation_eV_per_guest": {"r²SCAN": -0.51, "PBEsol": -1.34, "RPBE": -0.6}, "at_this_coverage": {"r²SCAN": {"J_m2": -0.08, "percent_of_the_clean_work": -3.1}}, "agreement": "The methods agree on the sign. In r²SCAN, PBEsol and RPBE it lowers the work of this parting, which isn't the easiest. They span 0.83 eV, or 62% of the largest."}}, "structure": {"about": "The lowest form at the interface, relaxed in r²SCAN, in Å, from the guest outwards. The interface is normal to z.", "cell": [[10.817, 0.0, 0.0], [-5.409, 9.368, 0.0], [0.0, 0.0, 21.232]], "atoms": "C 0.00 0.00 0.00; Ru 0.13 1.59 1.13; Ru 1.43 -0.98 0.92; Ru -1.35 0.74 -1.27; Ru -1.49 -0.91 1.01; Ru 1.45 0.74 -1.27; Ru 0.04 -1.67 -1.31; N -1.36 0.69 2.49; N 0.80 -1.51 2.72; Ru -2.70 1.60 0.93; Ru 0.05 3.05 -1.29; Ru 2.82 1.51 0.86; N 1.61 1.41 2.58; Ru -2.67 -1.63 -1.27; Ru 0.03 -3.29 0.80; Ru 2.76 -1.64 -1.31; Ti 0.36 0.20 3.65; Ru 0.05 1.49 -3.42; Ru -1.32 -0.85 -3.41; Ru 1.40 -0.86 -3.42; N -2.13 -2.23 2.58; Ru -1.21 3.87 0.76; Ru -2.68 -3.15 0.76; Ru 4.06 -0.86 0.74; Ru -2.64 3.04 -1.25; Ru 1.47 3.88 0.77; Ru -4.09 -0.75 0.76; Ru -3.98 0.73 -1.28; Ru 2.76 3.03 -1.26; Ru 2.78 -3.25 0.74; Ru 4.09 0.71 -1.29; Ru -1.30 -3.96 -1.27; Ru 1.39 -3.96 -1.30; Ti -2.56 -0.57 3.62; N -0.52 3.56 2.65; Ti -0.45 -2.72 3.66; Ru -2.67 1.50 -3.45; N 3.68 -0.75 2.71; Ru 2.76 1.49 -3.43; Ti -1.79 2.35 3.62; Ru 0.04 -3.21 -3.43; Ti 2.46 -1.96 3.65; Ti 1.16 3.11 3.62; Ti 3.26 0.94 3.68; N -4.24 -0.09 2.68; N -0.08 -4.40 2.56; N -0.91 -1.00 4.92; N -3.43 2.83 2.57; N -0.08 1.87 4.91; Ru -1.31 3.83 -3.42; Ru 1.40 3.83 -3.41; N 2.81 -3.63 2.72; Ru -4.02 -0.85 -3.42; N 2.00 -0.28 4.95; Ru -2.67 -3.19 -3.41; Ru 4.10 -0.86 -3.42; Ru 2.75 -3.20 -3.42; N 2.44 4.28 2.58; Ru -3.98 3.84 0.78; Ru -5.40 1.53 0.75; Ru -1.31 0.70 -5.54; Ru 1.39 0.71 -5.55; Ru 0.04 -1.64 -5.55; Ru 5.45 -1.62 -1.32; Ru 4.11 -3.97 -1.32; N -2.99 1.16 4.91; N 1.18 -3.19 4.96; Ti -3.38 -3.43 3.64; Ti -4.68 1.60 3.61; N 2.83 2.60 4.92; Ti -1.32 0.68 6.11; Ru -5.36 3.07 -1.28; Ru 0.04 3.04 -5.56; Ru 5.48 -3.15 0.74; Ti 0.75 -1.49 6.14; Ru -2.66 -1.65 -5.56; Ru 2.75 -1.64 -5.56; N -3.81 -1.72 4.95; Ti 1.61 1.41 6.14; Ru -4.01 3.83 -3.39; N -1.74 -3.89 4.92; Ru -5.37 1.49 -3.40; Ti 5.34 -1.28 3.59; N -2.15 4.03 4.94; Ti -2.15 -2.22 6.13; Ru -2.67 3.04 -5.56; Ru -4.02 0.69 -5.56; N 4.09 -2.45 4.99; Ru 2.74 3.04 -5.57; Ti -3.84 4.50 3.64; Ru 4.11 0.70 -5.57; Ru -1.31 -3.99 -5.57; N 4.91 0.44 4.94; Ru 1.39 -3.98 -5.57; N 5.76 -2.97 2.72; Ti 4.47 -4.14 3.59; Ti -0.48 3.55 6.13; N -6.35 2.11 2.54; Ru 5.45 -3.19 -3.43; Ti 3.66 -0.76 6.17; N 0.35 0.20 7.31; Ti -4.24 -0.03 6.13; Ti -0.09 -4.38 6.13; Ti -3.42 2.85 6.13; Ti 2.84 -3.66 6.17; N -2.57 -0.52 7.31; Ru -6.71 3.85 0.79; N -5.07 3.31 4.91; Ru 0.03 1.47 -7.66; Ru -1.31 -0.86 -7.66; N -0.48 -2.69 7.33; Ru 1.41 -0.86 -7.67; Ti 2.45 4.26 6.13; N -1.74 2.37 7.31; Ru 5.45 -1.65 -5.56; Ru 4.09 -3.99 -5.56; Ru 6.80 -3.97 -1.31; N 2.44 -1.96 7.38; N 1.18 3.09 7.33; N 3.26 0.92 7.35; Ru -2.66 1.47 -7.66; Ru 2.76 1.47 -7.69; Ru -5.37 3.04 -5.57; Ru 0.04 -3.21 -7.70; Ru -6.72 3.83 -3.40; Ti -6.73 3.80 3.66; Ru -1.33 3.83 -7.67; Ru 1.39 3.82 -7.70; Ru -4.02 -0.89 -7.68; Ru -2.68 -3.22 -7.69; Ti -0.93 -1.01 8.66; Ru 4.10 -0.87 -7.70; N -3.40 -3.40 7.34; Ru 2.74 -3.20 -7.70; N -4.66 1.64 7.33; Ti -0.04 1.87 8.66; Ti 5.76 -2.92 6.16; Ti 1.98 -0.31 8.70; Ti -6.31 2.14 6.13; N 6.17 -4.60 4.95; N 5.33 -1.25 7.38; Ti -2.98 1.20 8.66; Ti 1.17 -3.20 8.62; N -3.82 4.52 7.35; Ti 2.84 2.62 8.61; Ru -4.02 3.83 -7.69; Ru -5.37 1.47 -7.70; N 4.50 -4.11 7.38; Ti -1.72 -3.88 8.61; N -1.31 0.69 9.52; Ti -3.83 -1.67 8.70; Ru 6.80 -3.99 -5.58; N 0.71 -1.51 9.58; N 1.61 1.40 9.59; Ti -2.10 4.04 8.70; Ru -1.31 0.69 -9.72; Ru 0.11 -1.60 -9.72; Ru 1.40 0.78 -9.73; Ti 4.90 0.48 8.62; Ti 4.09 -2.44 8.75; Ru 5.44 -3.22 -7.71; N -2.16 -2.20 9.59; Ru -0.05 3.06 -9.72; Ru -2.59 -1.71 -9.73; N -0.42 3.54 9.58; Ru 2.77 -1.56 -9.77; N 3.68 -0.70 9.74; N -4.24 0.03 9.58; Ru -4.01 0.59 -9.72; Ti -5.07 3.32 8.61; Ru -2.75 2.99 -9.73; N -3.39 2.86 9.59; Ru 2.73 3.07 -9.75; Ru -1.27 -4.01 -9.75; N -6.73 3.80 7.36; N -0.07 -4.37 9.73; Ru 4.13 0.71 -9.84; Ru 1.35 -3.97 -9.84; N 2.80 -3.67 9.74; Ru -6.72 3.82 -7.70; N 2.44 4.30 9.73; Ru 4.00 -4.02 -9.77; Ru 5.51 -1.73 -9.77; Ru -5.40 3.00 -9.75; Ti 6.21 -4.59 8.62; N 5.81 -2.94 9.74; N -6.32 2.14 9.73; Ru 6.80 -4.04 -9.84"}, "run_times": ["relaxations with the learned potential PET-MAD, which propose the guest's sites, 3 runs (96 to 187 atoms): 187 to 548 s each on 16 vCPUs (AMD EPYC).", "r²SCAN relaxation, 3 runs (96 to 97 atoms): 80 to 230 s each on 8 vCPUs (AMD EPYC).", "r²SCAN single point, with a search for lower electronic states, in the DFT code, 3 runs (96 to 97 atoms): 664 to 1,018 s each on 8 vCPUs (AMD EPYC).", "PBEsol stresses of the perfect crystal, for its lattice, in the DFT code (2 atoms): 13 s on 16 vCPUs (AMD EPYC).", "PBEsol single point, with a search for lower electronic states, in the DFT code, 2 runs (96 to 97 atoms): 578 to 591 s each on 8 vCPUs (AMD EPYC).", "RPBE stresses of the perfect crystal, for its lattice, in the DFT code (2 atoms): 13 s on 16 vCPUs (AMD EPYC).", "RPBE single point, with a search for lower electronic states, in the DFT code, 2 runs (96 to 97 atoms): 536 to 588 s each on 8 vCPUs (AMD EPYC).", "r²SCAN relaxation, 12 runs (187 to 188 atoms): 260 to 962 s each on 16 vCPUs (AMD EPYC, Intel Xeon).", "r²SCAN single point, with a search for lower electronic states, in the DFT code (187 atoms): 1,886 s on 16 vCPUs (AMD EPYC).", "r²SCAN single point, with a search for lower electronic states, in the DFT code, 12 runs (187 to 188 atoms): 51 to 102 s each on one H200.", "PBEsol single point, with a search for lower electronic states, in the DFT code, 6 runs (187 to 188 atoms): 32 to 47 s each on one H200.", "RPBE single point, with a search for lower electronic states, in the DFT code, 6 runs (187 to 188 atoms): 38 to 44 s each on one H200.", "r²SCAN relaxation, 7 runs (187 to 188 atoms): 19 to 25 s each on one H200."]}